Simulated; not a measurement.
{"formula": "Na3LiSe2", "space_group": "P-4m2", "property": "orbital make-up of the electronic states", "method": {"name": "r²SCAN, with Löwdin's projections of the states", "program": "our DFT code", "known_error": "In our tests on 61 crystals, our DFT code and VASP agreed within 0.05 eV on a centre and 1 point on a share nine times in ten, but another choice of orbitals often changes a share by 10 to 60% of itself, and typically moves a centre by 0.1 eV, or by 0.3 for an early metal's d and 0.7 for a metal's p."}, "notes": ["Our DFT code projects the states on free atoms' orbitals, made orthogonal by Löwdin's method, and our own script averages over energy, so counts and shares are approximate.", "A shell's centre is the mean energy of the middle 80% of its filled states, over all its element's atoms, and its marks are the means around their 10% and 90% points. Its count includes its share of the bonds, so a formally empty shell has one too.", "Energies are from the valence-band top, and states are counted down to −17 eV. A shell may have gaps between its marks, so its centre is a mean and needn't be a level. Weight in a distant band can pull a mark far out, and the centre too.", "The shares of the highest filled and the lowest empty state are means over any states that are degenerate with them. Those within 0.3 eV can differ, since a flatter band nearby can outweigh that state.", "These states are calculated without spin–orbit coupling, which would split Se 4p.", "The remaining notes are on the crystal's structure and ground state.", "The gap in r²SCAN is typically 20 to 30% too narrow, by our tests."], "caution": "Some of these results are doubtful; see the notes after them.", "values": {"filled_shells": {"Se 4p": {"electrons_per_atom": 5.4, "centre_eV": -0.75, "lower_mark_eV": -1.6, "upper_mark_eV": -0.2}}, "shares_within_0.3_eV_of_the_valence_band_top_percent": {"Se 4p": 98, "the rest": 2}, "shares_within_0.3_eV_of_the_conduction_band_bottom_percent": {"Se 4p": 5, "the rest": 95}, "shares_of_the_highest_filled_state_percent": {"Se 4p": 99, "the rest": 1}, "shares_of_the_lowest_empty_state_percent": {"the rest": 100}}, "structure": {"cell": {"a": 4.68, "c": 6.62}, "sites": [["Na", "1a", 0, 0, 0], ["Na", "1b", 0.5, 0.5, 0], ["Na", "1c", 0.5, 0.5, 0.5], ["Li", "1d", 0, 0, 0.5], ["Se", "2g", 0, 0.5, 0.2626]], "relaxed_in": "r²SCAN", "starting_structure": "a calculated one from the Open Quantum Materials Database"}, "ground_state": {"method": "r²SCAN", "program": "our DFT code", "energy_above_hull_meV_per_atom": 41, "magnetic_order": "none"}, "notes_on_the_results": {"notes": ["The rest of the states lies in shells that aren't named, such as most elements' outer s, or in no orbital, as between the atoms. At the conduction-band bottom it is so large that the named shells are a poor description. Most metals' empty p shells aren't projected on, so their neighbours' counts and shares take in part of that weight."]}, "run_times": {"this_property": ["Our DFT code, r²SCAN single point with density of states (6 atoms, 144 k-points, 1,296-point k-mesh for the density of states): 19 s on 4 vCPUs (AMD EPYC)."]}}